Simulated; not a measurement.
{"fragment": "H2", "formula": "H2", "covered_by": "(MeCp)*, 4 in the cell, or 2.5 a nm²", "abbreviations": {"MeCp": "methylcyclopentadienyl, C6H7"}, "face": "Ir(111)", "about": "Part of a network of reactions for the thermal atomic layer deposition of Ir on itself. The slab was cut from the crystal at rev-vdW-DF2's lattice (a = 3.859 Å), and is 11.1 Å thick, with its lowest 67% of atoms held. In rev-vdW-DF2's tests of this slab with Cl, CO and an adatom, a finer k-mesh than the energies' moved an energy of adsorption by up to 0.02 eV (1.0%), a wider cell (where the site was the same) by 0.05 eV (2.3%), and more held layers by 0.06 eV (2.9%), where the percentages are of those energies' mean size.", "method": "Plane-wave PAW DFT in our DFT code. rev-vdW-DF2 made the structures and vibrations, from starts that learned potentials proposed, and r²SCAN+rVV10, optB88-vdW and RPBE are single points on those structures. optB88-vdW is close kin to rev-vdW-DF2, so their agreement shows little. RPBE has no dispersion, so it binds large fragments too weakly, to the slab and to each other. A star marks what is adsorbed. Energies are electronic, with no zero-point energy unless they say so. PET-MAD ran with D3 dispersion. The slab is Ir150, with its lowest 100 atoms held, in a cell of 1.61 nm² by 30 Å, with a dipole correction. Its k-mesh is 2×2 shifted for structures and 3×3 shifted for energies, which are extrapolated from a Gaussian smearing of 0.2 eV. Each energy had a search for lower electronic states. rev-vdW-DF2's also tested for a magnet, and the other methods have spin only where it found one. In a bond or a structure the slab's atoms are marked (s) and the layer's (l), and z is from the slab's highest atom under the layer alone. Atoms count as bonded within 1.22 times the sum of their covalent radii plus 0.1 Å, and hollows of different stacking aren't told apart. Wavenumbers are with the slab held still, so by the reduced mass the stretch of a bond to one of its atoms is too low, by up to about half where that atom is much the lighter. The layer is held still too, so the stretch of a heavy atom's bond to one of its light atoms can be several times too low. The layer's copies are spectators, and whatever the equation names is added to them. Every structure has that same count, which stay whole on the slab but are arranged anew, and its energy is taken against the layer alone, as its own search arranged it, which needn't be the lowest way. What is added can squeeze the spectators into the rest of a small cell, which can cost more than on a wide face at this coverage. Only a metal atom that is added, bare or in a complex, may bond to spectators, and not if one of its ligands is their like. Any other bond to one counts as another species, and so as another step. Whether such a layer would form, or last at a process's temperature, isn't tested here.", "the_layer_alone_in_rev-vdW-DF2": {"copies_by_their_bonds": {"C to 1 Ir (×5)": 4}}, "known_errors": ["Against 9 binding energies of H, O and small molecules on Ru, Rh and Ir, derived from measurements, the mean absolute error was 0.33 eV (29% of the mean size) in rev-vdW-DF2, 0.49 (43%) in r²SCAN+rVV10, 0.33 (29%) in optB88-vdW and 0.29 (25%) in RPBE. In rev-vdW-DF2, all of them were too strong. RPBE's error is mostly that of NH₃ and two alkanes, which it binds too weakly or not at all. In rev-vdW-DF2, 7 differences between them of over 0.2 eV (0.61 on average) were 25% off, and 100% had the right sign. So rev-vdW-DF2 missed our pass mark (0.2 eV and 25%, with differences under 50% off and 85% right in sign). Trends between faces are barely tested. No measured case had a halogen, a precursor or a large ligand, or was on Mo or a compound.", "That check is of clean faces. Among spectators only two values were checked, water's binding among O on Ru and CO's barrier to burning among O on Rh (with 0.44 of a layer, against the measured 0.5), and the mean absolute error was 0.18 eV (20% of the mean size) in rev-vdW-DF2, 0.33 (37%) in r²SCAN+rVV10, 0.18 (21%) in optB88-vdW and 0.27 (30%) in RPBE. These are too few for a pass.", "A lower arrangement may exist. A fragment that is no step's reactant has seldom had such a start.", "Of 161 random states and tops on covered faces, a search twice as long from another seed found one lower by over 0.1 eV for 29 (18%), by 1.12 eV at most, and only a higher one for 25. It found one for 1 of the 2 that had none.", "In 14 random cases with no spin in the narrower cells, VASP's r²SCAN+rVV10 gave the saddles' heights over their two ends within 0.008 eV of this program's on average (1.0% of their mean size), and 0.04 eV at worst."], "search": "The learned potential PET-MAD relaxed 56 starts, and then 32 changes to the lowest. The starts brought the free molecule down onto the layer or into a hole in it, or took its poses from the clean face, so a lower form may lie behind a barrier. Another learned potential relaxed the lowest again. DFT relaxed 4 of the proposed structures.", "reaction": "H2(g) → H2*", "its_energy_eV": {"covered": {"rev-vdW-DF2": -0.07, "r²SCAN+rVV10": -0.06, "optB88-vdW": -0.09, "RPBE": 0.03, "range": "0.12 eV, of values near zero (0.03 eV without RPBE)", "signs": "too near zero to tell"}, "clean": {"rev-vdW-DF2": -0.05, "r²SCAN+rVV10": -0.06, "optB88-vdW": -0.06, "RPBE": 0.02}}, "rise_from_the_clean_face_eV": {"rev-vdW-DF2": -0.03, "r²SCAN+rVV10": -0.01, "optB88-vdW": -0.04, "RPBE": 0.0, "range": "0.04 eV, of values near zero (0.03 eV without RPBE)", "signs": "too near zero to tell"}, "in_rev-vdW-DF2": {"bonded": "it lies clear of the slab", "bonded_on_the_clean_face": "no bond to the slab", "bonds_to_the_slab_Å": "none, and the nearest contact is 4.19 Å", "own_bonds_Å": {"H1–H2": 0.75}, "bader_charge_e": -0.0, "bader_charges_e": {"H1": 0.0, "H2": -0.01}, "work_function_eV": {"the_layer_alone": 3.66, "with_it": 3.65}, "wavenumbers_cm-1": "86 91 110 163 185 4278", "to_the_nearest_spectators_Å": ["H1–H(l) 2.52", "H1–H(l) 2.53", "H1–H(l) 3.34"], "structure_Å": "H1 0.00 0.00 3.71; H2 0.02 -0.08 4.45; H(l) -1.74 -1.38 2.51; H(l) 1.73 1.37 2.47; H(l) 0.50 -3.07 2.47"}, "notes": ["Some of the clean face's values are from a cell of another width."], "run_times": ["a search for a fragment's layers with the learned potential PET-MAD (241 atoms): 2,875 s on 16 vCPUs (AMD EPYC).", "anneals by molecular dynamics, and relaxations with a learned potential, and not DFT (202 atoms): 125 s on one shared H100.", "relaxations with a learned potential, and not DFT, 2 runs (202 to 204 atoms): 2 s each on one shared H100.", "rev-vdW-DF2 relaxation of a slab in our DFT code, 8 runs (202 to 204 atoms): 242 to 1,520 s each on 16 vCPUs (AMD EPYC, Intel Xeon).", "rev-vdW-DF2 single point on a slab in our DFT code, with a search for lower electronic states, 2 runs (202 to 204 atoms): 959 to 1,981 s each on 32 vCPUs (Intel Xeon).", "a search for a fragment's poses with the learned potential PET-MAD (152 atoms): 260 s on 16 vCPUs (AMD EPYC).", "a search for a fragment's poses among spectators with the learned potential PET-MAD (204 atoms): 685 s on 16 vCPUs (AMD EPYC).", "r²SCAN+rVV10 single point on a slab in our DFT code, with a search for lower electronic states, 2 runs (202 to 204 atoms): 472 to 494 s each on 32 vCPUs (AMD EPYC, Intel Xeon).", "optB88-vdW single point on a slab in our DFT code, with a search for lower electronic states, 2 runs (202 to 204 atoms): 199 to 485 s each on 32 vCPUs (AMD EPYC, Intel Xeon).", "RPBE single point on a slab in our DFT code, with a search for lower electronic states, 2 runs (202 to 204 atoms): 289 to 431 s each on 32 vCPUs (Intel Xeon).", "rev-vdW-DF2 single point on a slab in our DFT code, with a search for lower electronic states (202 atoms): 134 s on 16 vCPUs (AMD EPYC).", "rev-vdW-DF2 force constants of an adsorbate by finite differences in our DFT code (204 atoms): 628 s on 16 vCPUs (AMD EPYC)."]}